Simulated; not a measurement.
{"property": "adsorption energy", "adsorbate": "MgCp2", "adsorbate_name": "bis(cyclopentadienyl)magnesium", "adsorbate_formula": "C10H10Mg", "surface": "bare Ru(0001)", "series": ["Adsorption of the compounds MCp2 on bare Ru(0001), changing the central atom M", "Adsorption of MgCp2 on the close-packed faces of bare metals, changing the metal", "Adsorption of MgCp2 on the metals, nitrides and oxides that meet in selective deposition, changing the surface", "Adsorption of MgCp2 on Ru(0001), changing how the surface is ended"], "definition": "The energy of the slab with one adsorbate, less those of the relaxed clean slab and the free adsorbate, so that a negative one means binding. It has no zero-point, thermal or spin–orbit term.", "method": "Plane-wave PAW DFT, with a dipole correction and Gaussian smearing of 0.2 eV, extrapolated to none. r²SCAN+rVV10 relaxed the slabs at a cutoff of 570 eV with a shifted 2×2 mesh, and their energies are single points with a shifted 3×3 mesh. rev-vdW-DF2 and vdW-DF2 each relaxed the lowest structure and its references again, with no search of its own (so a looser form may be lower in it) and with the slab scaled to its own lattice, at 510 eV (570 for vdW-DF2). The free adsorbate is in a box, at Γ with 0.01 eV of smearing, relaxed from a conformer that the learned potential OrbMol chose. The DFT code's cutoffs are the middle of a smooth edge, and its single points have its search for lower electronic states. The slab's runs have no spin.", "slab": "The slab was cut from the bulk crystal, with 4 atomic layers. The lowest 2 are held at the bulk's places. Its cell has 64 Ru, and one adsorbate on one side, which is 0.99 per nm².", "search": "The learned potential PET-MAD with D3 and another learned potential proposed poses from 240 starts and 48 further moves. DFT took a few steps in 14 trials, and went on to relax 2. The search was for the whole molecule, and didn't look for its reactions, whose products may lie much lower. A further search with PET-MAD, from 80 more starts, let the molecule's ligands slip on its metal, and DFT's trials include its best whole poses. Starts were put in contact, so a barrier may lie between the gas and a structure here.", "known_errors": "Against 16 measured energies of NH₃ and small organic molecules on Cu, Ag, Au and Pt, r²SCAN+rVV10 failed our check. It missed them by 0.22 eV on average (31% of their mean), always binding too strongly, and changes between like cases by 0.22 eV (42%). The other methods' errors in the energies were 11% in rev-vdW-DF2, 34% in vdW-DF2 and 55% in RPBE (4 cases). None of those adsorbates had Mg. Against the RPA on its own structures, on Cu, Ru, Mo and TiN, r²SCAN+rVV10 bound molecules more strongly by 0.42 eV on average (44%, in 38 cases), and atoms and radicals by 0.45 eV (12%, in 17). rev-vdW-DF2 did so by 21% and 13%. In 70 random cases, two searches that were at least as thorough as this one differed by over 0.05 eV in five (by up to 1.2 eV, or about 50%), and in a sixth only one of them found a minimum with the molecule whole. So a lower structure is missed in a few per cent or more. In 25 cases, 1.3 to 2 times the area moved the energy by 0.02 eV on average (1%), and 0.19 at most. On ten metallic faces two more held layers moved CO's and O's energies by 0.06 eV on average (2%), and by 0.13 at most.", "notes": ["A ligand has slipped or loosened, so that 2 of the molecule's 10 Mg–C bonds are still near a normal length."], "doubts": ["Some of these results are doubtful; see the notes after them."], "adsorption_energy_eV": {"r²SCAN+rVV10": -2.83, "rev-vdW-DF2": -2.58, "vdW-DF2": null}, "why_null": {"vdW-DF2": "It didn't keep this form in that functional. It is split into C5H5Mg (bonded to the surface's Ru) and C5H5 (bonded to the surface's Ru). Within the adsorbate 5 Mg–C bonds opened."}, "agreement": "The 2 functionals agree on the sign. They span 0.25 eV, or 9% of r²SCAN+rVV10's value.", "in_r²SCAN+rVV10": {"geometry": {"about": "A bond here is a distance within 0.4 Å of the sum of two covalent radii, or 0.3 Å with H.", "binding": "Its Mg is bonded to 4 Ru of the surface; 2 of its C are each bonded to 3 Ru of the surface; 2 of its H are each bonded to 1 Ru of the surface; 4 of its C are each bonded to 1 Ru of the surface. Within the adsorbate 4 Mg–C bonds opened.", "bonds_to_the_surface": {"adsorbate Mg (which had bonds to 10 C) to surface Ru": {"ang": [2.59, 2.61, 3.07, 3.12], "bond_index_ICOBI": [0.19, 0.19, 0.07, 0.07]}, "adsorbate C (which had bonds to 2 C, 1 H and 1 Mg) to surface Ru": {"ang": [2.29, 2.31, 2.36, 2.37, 2.43, 2.44, 2.45, 2.46, 2.55, 2.57], "bond_index_ICOBI": [0.25, 0.24, 0.27, 0.26, 0.18, 0.18, 0.25, 0.25, 0.11, 0.11]}, "adsorbate H (which had bonds to 1 C) to surface Ru": {"ang": [1.87, 1.9], "bond_index_ICOBI": [0.11, 0.1]}}, "height_of_its_lowest_C_over_the_outermost_Ru_ang": 1.88, "its_most_changed_bonds_free_and_adsorbed_ang": {"Mg–C": [[2.322, 3.604], [2.322, 3.576], [2.322, 3.528], [2.322, 3.504]], "C–H": [[1.08, 1.151], [1.08, 1.145], [1.08, 1.088], [1.08, 1.087]], "C–C": [[1.418, 1.455], [1.418, 1.455], [1.418, 1.447], [1.418, 1.445]]}, "largest_move_in_the_slab_but_for_H_ang": {"Ru": 0.1}, "shortest_distance_to_its_periodic_images_ang": 2.1}, "parts_of_the_energy_eV": {"straining_the_slab": 0.32, "straining_the_adsorbate": 4.31, "between_its_periodic_images_without_the_slab": -0.02, "joining_the_two_in_those_shapes": -7.44}, "rVV10's_term_within_the_whole_eV": -1.15, "bader_charges_e": {"net_on_the_adsorbate's_atoms": 0.26, "at_its_closest_bonds_before_and_after": {"adsorbate H (which had bonds to 1 C)": [0.03, 0.01], "adsorbate Mg (which had bonds to 10 C)": [1.71, 1.6], "adsorbate C (which had bonds to 2 C, 1 H and 1 Mg)": [-0.2, -0.21], "surface Ru": [-0.06, -0.37]}}, "dipole_of_the_free_adsorbate_debye": 0.0, "work_function_clean_and_covered_eV": [5.15, 3.5], "d_band_centre_of_the_clean_site_from_the_fermi_level_eV": {"Ru": -1.59}, "other_relaxed_structures": [{"binding": "5 of its C are each bonded to 1 Ru of the surface.", "closest_bonds": ["adsorbate C (which had bonds to 2 C, 1 H and 1 Mg) to surface Ru, 2.15 Å", "adsorbate C (which had bonds to 2 C, 1 H and 1 Mg) to surface Ru, 2.19 Å"], "energy_from_the_same_zero_eV": -2.13}], "structure": {"about": "In Å, from the slab's nearest atom, with z along the outward normal.", "cell_ang": [[10.788, 0.0, 0.0], [-5.394, 9.343, 0.0], [0.0, 0.0, 27.0]], "adsorbate": ["Mg 4.69 1.16 2.11", "C 2.89 0.71 3.42", "C 2.23 -0.15 2.48", "C 1.17 0.62 1.87", "C 1.29 1.98 2.36", "C 2.36 2.00 3.30", "H 3.58 0.37 4.19", "H 2.22 -1.23 2.55", "H 0.13 0.12 1.86", "H 0.51 2.73 2.37", "H 2.65 2.87 3.88", "C 8.13 0.41 2.36", "C 8.24 1.78 1.88", "C 7.16 2.53 2.49", "C 6.50 1.64 3.41", "C 7.05 0.36 3.29", "H 8.93 -0.32 2.38", "H 9.26 2.30 1.87", "H 7.14 3.60 2.56", "H 5.79 1.96 4.17", "H 6.77 -0.51 3.85"], "nearest_atoms_of_the_slab": ["Ru 0.00 0.00 0.00", "Ru 9.40 2.38 -0.02", "Ru 8.04 0.01 0.04", "Ru 1.37 2.37 0.03", "Ru 2.69 0.02 0.08", "Ru 6.71 2.39 0.08", "Ru 5.38 -0.05 -0.07", "Ru 4.02 2.42 -0.07", "Ru 1.33 -2.35 -0.04", "Ru 8.08 4.74 -0.03", "Ru -0.03 4.73 -0.02", "Ru 9.43 -2.33 -0.03", "Ru 5.36 4.71 -0.02", "Ru 4.05 -2.32 -0.03", "Ru 2.70 4.70 -0.03", "Ru 6.71 -2.32 -0.03"]}}, "as_the_other_functionals_relaxed_it": {"rev-vdW-DF2": {"lattice_longer_by_percent": 0.5, "bond_from_its_Mg_to_Ru_ang": 2.6}}, "orbital_levels_from_the_vacuum_eV": {"about": "An empty level within 1.2 eV of the vacuum is left out.", "r²SCAN+rVV10": {"free_adsorbate": {"highest_filled": -5.53}}}, "notes_on_the_results": {"doubts": ["It counts as whole, but has 8 Mg–C bonds stretched by over 18%, and so has gone part of the way to a reaction."]}, "runs_below": "They are those on the slab with its adsorbate, and any that ran out of memory. The references' had like inputs, and are left out with their warnings. The first steps were stopped after six on purpose, which the DFT code can call a failure.", "run_times": ["relaxations with a learned potential, and not DFT (85 atoms): 31 s on one shared H100.", "search for poses with the learned potential PET-MAD-S 1.6.0 and D3, 2 runs (85 atoms): 1,214 to 1,287 s each on 16 vCPUs (AMD EPYC).", "r²SCAN+rVV10 first steps from several poses in the DFT code, 4 runs (85 atoms): 662 to 1,471 s each on 8 vCPUs (AMD EPYC, Intel Xeon).", "r²SCAN+rVV10 relaxation, 2 runs (85 atoms): 151 to 578 s each on 8 vCPUs (AMD EPYC).", "r²SCAN+rVV10 single point, 2 runs (85 atoms): 476 to 814 s each on 8 vCPUs (AMD EPYC, Intel Xeon).", "rev-vdW-DF2 relaxation (85 atoms): 183 s on 8 vCPUs (AMD EPYC).", "rev-vdW-DF2 single point (85 atoms): 125 s on 8 vCPUs (AMD EPYC).", "vdW-DF2 relaxation (85 atoms): 1,421 s on 8 vCPUs (AMD EPYC).", "vdW-DF2 single point (85 atoms): 97 s on 8 vCPUs (AMD EPYC)."]}